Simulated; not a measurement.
{"formula": "MgWO4", "space_group": "P2/c", "property": "the optical frequencies, with the atoms that move in each", "method": {"name": "lattice dynamics at Γ, starting from the crystal as relaxed in rev-vdW-DF2", "program": "VASP 6.6.1", "run_in": "rev-vdW-DF2", "as_run": ["VASP calculated the vibrations at Γ from displacements in rev-vdW-DF2, for the relaxed crystal."], "in_general": "The harmonic frequencies at the zone centre of the primitive cell are calculated in the ground state's own method and magnetic order, for a metal or an insulator. They leave out the longitudinal shift, anharmonicity and the rest of the zone, so they can't show that a crystal is stable. Against 15 or more crystals' measurements, r²SCAN's and HSE06's highest frequency was typically 2 or 3% off, more if soft. Our DFT code gives the force constants, or VASP the forces on displaced atoms, from which our own scripts take them. The scripts impose the crystal's symmetry and the acoustic sum rule, and find the modes."}, "notes": ["VASP calculated the vibrations at Γ from displacements in rev-vdW-DF2, for the relaxed crystal."], "values": {"lowest_optical_vibration_at_Γ_in_cm⁻¹": 97, "highest_vibration_at_Γ_without_the_longitudinal_shift_in_cm⁻¹": 896}, "structure": {"cell": {"a": 4.702, "b": 5.712, "c": 4.948, "beta": 90.52}, "sites": [["Mg", "2e", 0, 0.1713, 0.25], ["W", "2f", 0.5, 0.6815, 0.25], ["O", "4g", 0.2424, 0.1227, 0.5996], ["O", "4g", 0.2835, 0.3928, 0.0642]], "relaxed_in": "rev-vdW-DF2", "starting_structure": "a measured one from the Crystallography Open Database"}, "notes_on_the_results": {"notes": ["Optical vibrations at Γ in cm⁻¹, each with the element that has the largest share of its kinetic energy: 97 (90% W), 148 (80% W), 181 (50% W), 188 (71% O), 211 (56% O), 238 (77% O), 260 (79% Mg), 262 (83% Mg), 268 (85% O), 278 (46% O), 290 (61% O), 295 (72% Mg), 307 (94% O), 326 (94% O), 334 (89% O), 347 (68% Mg), 349 (94% O), 356 (62% Mg), 387 (68% O), 408 (96% O), 432 (97% O), 458 (93% O), 496 (96% O), 501 (97% O), 536 (98% O), 557 (89% O), 662 (96% O), 668 (96% O), 699 (97% O), 770 (89% O), 797 (92% O), 849 (99% O), 896 (96% O). In a polar crystal these are the transverse frequencies.", "Each element's frequency in cm⁻¹, if one of its atoms moved in every primitive cell, all in step, with the other atoms held, as a root mean square over sites and directions: Mg 298, W 251 and O 515. The root mean square of all the frequencies at Γ, with the three acoustic ones as zero, is 449 cm⁻¹."]}, "run_times": {"this_calculation": ["VASP, rev-vdW-DF2 forces in one displaced cell for Γ phonons, 20 runs (12 atoms, 72 k-points): 2.3 to 5.9 min each on 16 vCPUs, summing to 73 min."]}}